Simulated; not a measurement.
{"formula": "Na2GeO3", "space_group": "Cmc2_1", "property": "Pockels effect", "method": {"name": "r²SCAN perturbation theory for χ⁽²⁾, the Raman tensors, the Born charges and the vibrations at Γ, in a clamped cell at 0 K and at low optical frequency", "program": "The DFT code, with our own scripts for combining those by Veithen, Gonze and Ghosez's formula", "known_error": "In our tests on ten bulk crystals with gaps over 1.5 eV in r²SCAN, a main entry was typically 16% from the measured one and 0.6 to 1.3 times it, but three or four times off against films of AlN and GaN, and other entries were rougher."}, "notes": ["r is in Voigt's notation, with x, y and z along a, b and c. Symmetry gives the entries that aren't listed, and all change sign in the inverted crystal.", "Each largest value is over all polarisations of the light and directions of the field. The field's sense, which isn't given, is the one that makes r positive, and its parts' signs follow that.", "A field E changes the refractive index n by −n³rE/2.", "The remaining notes are on the crystal's structure and ground state.", "The gap in r²SCAN is typically 20 to 30% too narrow, by our tests."], "values": {"largest_r_pm_per_V": 1.01, "largest_n3r_pm_per_V": 4.28, "largest_n3r_over_the_permittivity_along_the_field_pm_per_V": 0.58, "of_the_largest_r": {"light_polarised": "along c", "field": "along c", "electrons_part_pm_per_V": 0.03, "ions_part_pm_per_V": 0.98, "clamped_permittivity_along_the_field": 7.4, "vibrations_that_give_most": [{"frequency_cm-1": 462, "part_pm_per_V": 1.42, "kinetic_energy": "78% on O and 22% on Ge"}, {"frequency_cm-1": 292, "part_pm_per_V": -0.66, "kinetic_energy": "65% on O and 31% on Ge"}]}, "r_pm_per_V": {"r33": -1.01, "r13": -0.37, "r23": -0.18, "r51": -0.13, "r42": 0.09}, "electrons_parts_pm_per_V": {"r33": -0.03, "r13": -0.15, "r23": -0.04, "r51": -0.14, "r42": -0.03}, "ions_parts_pm_per_V": {"r33": -0.98, "r13": -0.22, "r23": -0.14, "r51": 0.02, "r42": 0.13}, "refractive_indices_for_light_polarised": {"along a": 1.594, "along b": 1.601, "along c": 1.617}}, "measured": ["Measured: refractive index 1.59 (orthorhombic, at 589 nm, single value).", "Measured: refractive index 1.59 (orthorhombic, at 589 nm)."], "structure": {"cell": {"a": 10.85, "b": 6.219, "c": 4.888}, "sites": [["Na", "8b", 0.1676, 0.161, 0], ["Ge", "4a", 0, 0.3358, 0.4626], ["O", "4a", 0, 0.3946, 0.0975], ["O", "8b", 0.1367, 0.2039, 0.5235]], "relaxed_in": "r²SCAN", "starting_structure": "a measured one from the Crystallography Open Database"}, "ground_state": {"method": "r²SCAN", "program": "dft", "energy_above_hull_meV_per_atom": 0, "magnetic_order": "none"}, "notes_on_the_results": {"notes": ["The electrons' response keeps r²SCAN's own gap, which is about 3.8 eV on its k-mesh, though a mesh can miss the band edges. The cell is clamped, as above its acoustic resonances, so the part that a piezoelectric strain adds is left out.", "The product n³r is largest for about the same light and field as r.", "The ratio of n³r to the clamped permittivity along the field is largest for about the same light and field as r."]}, "run_times": {"this_property": ["r²SCAN DFPT Raman tensors and χ⁽²⁾ with their ground state (12 atoms, 36 k-points, 80-point k-mesh for the density and further k-points of its own for the field's response): 61 s on 16 vCPUs (AMD EPYC).", "r²SCAN DFPT Γ-point phonons, permittivity and Born charges with their ground state (12 atoms, 75 k-points, further k-points of its own for the field's response): 25 s on 16 vCPUs (AMD EPYC).", "Together these used 23 vCPU-minutes."]}}